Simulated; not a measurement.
{"formula": "Ca4BiPO", "space_group": "I4mm", "property": "second-order optical susceptibility", "method": {"name": "r²SCAN perturbation theory to third order, for the electrons at low frequency with the ions held", "program": "The DFT code, with our own scripts for the figures over directions", "known_error": "In our tests on CdTe, ZnGeP₂, GaAs and ZnO, whose gaps in r²SCAN are under 1.5 eV, the largest entries were 1.2, 1.2, 1.35 and 3.2 times those measured with infrared light (ZnO's by Zu et al., arXiv:2304.14532), and a smaller entry was far rougher."}, "notes": ["The response has local fields but no excitons, and keeps r²SCAN's own gap, which is about 1.5 eV on its k-mesh, though a mesh can miss the band edges.", "d is half of χ⁽²⁾, in Voigt's notation with x, y and z along a, b and c. Symmetry, and Kleinman's at low frequency, gives the entries that aren't listed, and all change sign in the inverted crystal.", "A powder's d is Kurtz and Perry's root mean square over orientations, which ignores phase matching. The largest d is a size, without its sign.", "Miller's ratio is the powder's d over the cube of the mean linear susceptibility.", "If spin–orbit coupling, which this response leaves out, makes the real gap narrower than r²SCAN's is without it, the electrons' response is probably larger.", "Where a cation has a lone pair, as Pb, Bi and Sn can, r²SCAN can greatly overstate the polar distortion, as it did in PbTiO₃ and Sn₂P₂S₆.", "The tests that give the known error had no compound of Bi.", "The remaining notes are on the crystal's structure and ground state.", "Without spin–orbit coupling, the gap in r²SCAN of a compound of Pb, Bi or Po can be far wider than the real one, as it is in PbTe and Bi₂Te₃.", "With spin–orbit coupling a gap in r²SCAN is usually too narrow, so it needn't be nearer the real one than the gap without."], "structure": {"cell": {"a": 4.585, "c": 16.238}, "sites": [["Ca", "2a", 0, 0, 0], ["Ca", "2a", 0, 0, 0.3528], ["Ca", "4b", 0, 0.5, 0.1549], ["Bi", "2a", 0, 0, 0.8031], ["P", "2a", 0, 0, 0.5308], ["O", "2a", 0, 0, 0.1409]], "relaxed_in": "r²SCAN", "starting_structure": "a calculated one from the Open Quantum Materials Database"}, "values": {"powder_d_pm_per_V": 3.62, "largest_d_with_pump_and_harmonic_polarised_alike_pm_per_V": 7.72, "light_polarised_for_that_d": "along c", "d_pm_per_V": {"d33": 7.72, "d31": -2.84}, "refractive_indices_for_light_polarised": {"across c": 2.767, "along c": 2.666}, "miller_ratio_pm_per_V": 0.013}, "ground_state": {"method": "r²SCAN", "program": "dft", "energy_above_hull_meV_per_atom": 7, "magnetic_order": "none"}, "run_times": {"this_property": ["r²SCAN DFPT Raman tensors and χ⁽²⁾ with their ground state (7 atoms, 5×5×5 k-mesh, 11×11×11 k-mesh for the density and further k-points of its own for the field's response): 2.5 min on 16 vCPUs (AMD EPYC)."]}}